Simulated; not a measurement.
{"formula": "BaAgZnF7", "space_group": "P2_1/c", "property": "effective masses", "method": {"name": "r²SCAN without spin–orbit coupling or phonons, as the bare bands' conductivity masses, averaged over each edge's carriers at 300 K", "program": "The DFT code and BoltzTraP2 26.3.1"}, "notes": ["A carrier's mass is the harmonic mean over directions.", "The distance to the next band is the least at one k-point, among the states within 0.1 eV of the edge.", "The moments are held in their order, which a real crystal may have lost at 300 K. Another order, even of nearly the same energy, can halve or double a heavy mass.", "Values are capped at 50 mₑ. A heavier mass is only rough, and the interpolation's noise can make it far too light.", "Coordinates of k are in the reciprocal axes of the conventional cell.", "The remaining notes are on the crystal's structure and ground state.", "r²SCAN can choose the wrong magnetic order, or give one to a crystal that really has none."], "caution": "Some of these results are doubtful; see the notes after them.", "structure": {"cell": {"a": 5.654, "b": 10.05, "c": 9.727, "beta": 92.89}, "sites": [["Ag", "4e", 0.1943, 0.1103, 0.3166], ["Ba", "4e", 0.264, 0.6795, 0.4966], ["Zn", "4e", 0.3083, 0.1052, 0.6925], ["F", "4e", 0.019, 0.2145, 0.7532], ["F", "4e", 0.1007, 0.0382, 0.1251], ["F", "4e", 0.1326, 0.5516, 0.1183], ["F", "4e", 0.2568, 0.2007, 0.5101], ["F", "4e", 0.3701, 0.5622, 0.8783], ["F", "4e", 0.3992, 0.0389, 0.8718], ["F", "4e", 0.4915, 0.2148, 0.2541]], "relaxed_in": "r²SCAN", "starting_structure": "a calculated one from the Materials Project"}, "values": {"electron_mass_mₑ": 19, "electron_masses_by_direction_mₑ": {"along a": 6.6, "along b": "over 50", "normal to the ab plane": "over 50"}, "electron_density_of_states_mass_mₑ": 14, "effective_density_of_conduction_states_at_300_K_per_cm3": 1.3e+21, "conduction_bottom_at": "zone-boundary point k = (0.5, 0.5, 0)", "distance_to_the_next_conduction_band_of_its_spin_eV": 0.0, "hole_mass_mₑ": 16, "hole_masses_by_direction_mₑ": {"at 2° from the normal to the ab plane": 6.3, "at 2° from a": 50, "along b": "over 50"}, "hole_density_of_states_mass_mₑ": 14, "effective_density_of_valence_states_at_300_K_per_cm3": 1.3e+21, "valence_top_at": "near k = (0.09, 0.01, 0.09)", "distance_to_the_next_valence_band_of_its_spin_eV": 0.0}, "ground_state": {"method": "r²SCAN", "program": "dft", "energy_above_hull_meV_per_atom": 22, "magnetic_order": "antiferromagnetic"}, "notes_on_the_results": {"notes": ["Electrons, whose edge lies at the zone-boundary point k = (0.5, 0.5, 0): 6.64 mₑ along a, 230 along b and 260 normal to the ab plane, with a harmonic mean of 18.9. Their density-of-states mass, with all bands and valleys, is 14.0 mₑ. At the edge's own wavevector, the next band of its spin lies 0.03 eV higher. Among the states within 0.1 eV of the edge, that vertical distance falls to zero.", "Holes, whose edge lies at a point near k = (0.09, 0.01, 0.09): 6.33 mₑ at 2° from the normal to the ab plane, 49.6 at 2° from a and 96 along b, with a harmonic mean of 15.9. Their density-of-states mass, with all bands and valleys, is 14.0 mₑ. At the edge's own wavevector, the next band of its spin lies 0.08 eV lower. Among the states within 0.1 eV of the edge, that vertical distance falls to zero.", "The gap of these bands, 1.14 eV, is well under HSE06's, 2.70, so their edges may be other states than the real ones, or have other shapes.", "The remaining notes are on the crystal's structure and ground state.", "Without a U, the gap in r²SCAN of a compound with moments on an open d shell can be several times too narrow."], "on_the_method": {"known_error": "We have no test on magnets or on bands as narrow as its electrons' and holes', whose masses depend strongly on the functional, and whose real carriers often hop as small polarons."}}, "run_times": {"this_property": ["r²SCAN single point with band energies, 8 runs (40 atoms, 72 k-points, spin-polarised): from 63 s (bands at 1 k-point) to 5.2 min (bands at 160 k-points) on 16 vCPUs (AMD EPYC), summing to 27 min.", "BoltzTraP2, band interpolation and Boltzmann transport (40 atoms, 24 bands, 222 irreducible k-points): 6 s on 4 vCPUs (AMD EPYC).", "Together these used 7.1 vCPU-hours."]}}